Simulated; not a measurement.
{"formula": "Nb2NiSe6", "space_group": "C2/m", "property": "band gap", "method": {"name": "HSE06, without phonons or spin–orbit coupling", "program": "dft", "known_error": "In our tests HSE06 closed several narrow gaps, of up to 0.3 eV, and an optical one of 0.75 eV. A zero can also be false where the real crystal has a lower symmetry."}, "notes": ["The calculation keeps the crystal's symmetry, so it could miss a gap that needs orbitals or charges to order, or atoms to pair."], "values": {"band_gap_eV": 0.0}, "structure": {"cell": {"a": 12.612, "b": 3.396, "c": 10.391, "beta": 118.29}, "sites": [["Ni", "2a", 0, 0, 0], ["Nb", "4i", 0.3225, 0, 0.7145], ["Se", "4i", 0.0021, 0, 0.2246], ["Se", "4i", 0.208, 0, 0.1171], ["Se", "4i", 0.3415, 0, 0.4625]], "relaxed_in": "r²SCAN+rVV10", "starting_structure": "a calculated one from the Open Quantum Materials Database"}, "ground_state": {"method": "r²SCAN+rVV10", "program": "dft", "energy_above_hull_meV_per_atom": 14, "band_gap_eV": 0.0, "magnetic_order": "none"}, "run_times": {"this_property": ["HSE06 single point with band energies (9 atoms, 108 k-points, bands at 8 k-points): 35 s on 16 vCPUs (AMD EPYC).", "HSE06 single point (9 atoms, 108 k-points): 25 s on 16 vCPUs (AMD EPYC).", "Together these used 16 vCPU-minutes."]}}